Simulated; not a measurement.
{"formula": "SrNi2SnSb", "space_group": "P4/nmm", "property": "orbital make-up of the electronic states", "method": {"name": "r²SCAN, with Löwdin's projections of the states", "program": "our DFT code", "known_error": "In our tests on 61 crystals, our DFT code and VASP agreed within 0.05 eV on a centre and 1 point on a share nine times in ten, but another choice of orbitals often changes a share by 10 to 60% of itself, and typically moves a centre by 0.1 eV, or by 0.3 for an early metal's d and 0.7 for a metal's p."}, "notes": ["Our DFT code projects the states on free atoms' orbitals, made orthogonal by Löwdin's method, and our own script averages over energy, so counts and shares are approximate.", "A shell's centre is the mean energy of the middle 80% of its filled states, over all its element's atoms, and its marks are the means around their 10% and 90% points. Its count includes its share of the bonds, so a formally empty shell has one too.", "Energies are from the Fermi level, and states are counted down to −12 eV, or −17 for Sn 5s, Sn 5p, Sb 5s and Sb 5p. A shell may have gaps between its marks, so its centre is a mean and needn't be a level. Weight in a distant band can pull a mark far out, and the centre too.", "Densities of states are of both spins, and are converged to about 5%, except beside narrow peaks and in dips. Those at the Fermi level are averaged over about 0.1 eV, so beside a steep edge they take in its tail.", "The rest of the states lies in shells that aren't named, such as most elements' outer s, or in no orbital, as between the atoms. Most metals' empty p shells aren't projected on, so their neighbours' counts and shares take in part of that weight.", "The empty d shell of Sr is projected on for the shares, and not for the counts.", "The d shell of Sr is wide enough to take in part of the neighbours' states, so its weight at the Fermi level can be too high.", "These states are calculated without spin–orbit coupling, which would split Sb 5p and Sn 5p."], "structure": {"origin_choice": 2, "cell": {"a": 4.44, "c": 10.387}, "sites": [["Sr", "2c", 0.25, 0.25, 0.2412], ["Ni", "2a", 0.75, 0.25, 0], ["Ni", "2c", 0.25, 0.25, 0.6297], ["Sn", "2b", 0.75, 0.25, 0.5], ["Sb", "2c", 0.25, 0.25, 0.8761]], "relaxed_in": "r²SCAN", "starting_structure": "a calculated one from the Open Quantum Materials Database"}, "values": {"filled_shells": {"Ni 3d": {"electrons_per_atom": 9.0, "centre_eV": -1.69, "lower_mark_eV": -3.0, "upper_mark_eV": -0.7}, "Sn 5s": {"electrons_per_atom": 1.5, "centre_eV": -7.64, "lower_mark_eV": -10.0, "upper_mark_eV": -3.2}, "Sn 5p": {"electrons_per_atom": 3.1, "centre_eV": -3.04, "lower_mark_eV": null, "upper_mark_eV": -0.6}, "Sb 5s": {"electrons_per_atom": 1.7, "centre_eV": -9.96, "lower_mark_eV": -10.7, "upper_mark_eV": -6.7}, "Sb 5p": {"electrons_per_atom": 4.0, "centre_eV": -3.41, "lower_mark_eV": -5.0, "upper_mark_eV": -0.9}}, "states_at_the_fermi_level_per_eV_per_atom": 0.53, "mean_states_per_eV_per_atom_in_ranges_from_the_fermi_level": {"−1.5 to 0 eV": 1.13, "−0.3 to 0 eV": 0.61, "0 to 0.3 eV": 0.48, "0 to 1.5 eV": 0.38}, "shares_at_the_fermi_level_percent": {"Ni 3d": 47, "Sb 5p": 18, "Sr 4d": 15, "Sn 5p": 12, "Sn 5s": 1, "Sb 5s": 1, "the rest": 6}, "states_at_the_fermi_level_per_eV_per_atom_of_its_element": {"Sr 4d": 0.4, "Ni 3d": 0.62, "Sn 5s": 0.033, "Sn 5p": 0.31, "Sb 5s": 0.024, "Sb 5p": 0.47}}, "ground_state": {"method": "r²SCAN", "program": "our DFT code", "energy_above_hull_meV_per_atom": 46, "magnetic_order": "none"}, "notes_on_the_results": {"notes": ["Part of Sn 5p lies far down, among the s bands, which pull its lower mark down to −7.0 eV, so that isn't given as a value.", "Within 1.5 eV of the Fermi level the density of states, per eV and atom and averaged over about 0.1 eV, is highest (3.36) at the lower end of that range. Within 1.5 eV of the Fermi level it is lowest (0.25) at the upper end of that range."]}, "run_times": {"this_property": ["Our DFT code, r²SCAN single point with density of states, 2 runs (10 atoms, 256 k-points, 1,575-point k-mesh for the density of states): 22 to 23 s each on 16 vCPUs (AMD EPYC).", "Of these, the runs added for the analysis of the shells (methods run: r²SCAN) used 5.9 vCPU-minutes.", "Of these, the runs added for the analysis of the Fermi level (methods run: r²SCAN) used 6.1 vCPU-minutes.", "A calculation may also rest on runs that weren't added for it."]}}